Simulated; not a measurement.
{"formula": "FeZrF6", "space_group": "Immm", "property": "lattice thermal conductivity", "of": {"temperature_K": 300}, "method": {"name": "harmonic phonons by finite displacements in r²SCAN+U", "program": "Our DFT code for the forces and phonopy 4.13 for the interpolation, with our own scripts for the force constants and sums", "known_error": "In our tests of r²SCAN, 11 of 136 crystals with a measured structure had an imaginary mode, and in 7 crystals whose lowest mode was at 20i to 73i cm⁻¹, VASP's lay within 9 cm⁻¹ of it."}, "notes": ["Its magnetic state has less symmetry than its space group, as has any distortion that comes with it, which can split modes, and where it makes two kinds of one named point, the softer is listed.", "Wavevectors q are in the reciprocal axes of the conventional cell.", "The remaining notes are on the crystal's structure and ground state.", "In our tests on five chlorides and bromides, the gap in r²SCAN with a U was up to 1.5 eV too narrow. We have tested no fluoride, whose gap may be several eV too narrow.", "r²SCAN+U can choose the wrong magnetic order, or give one to a crystal that really has none.", "With a U, an order of the d orbitals can distort a crystal far more than it really does."], "caution": "Some of these results are doubtful; see the notes after them.", "values": {"conductivity_W_per_m_K": null}, "structure": {"cell": {"a": 5.681, "b": 5.828, "c": 8.191}, "sites": [["Fe", "2a", 0, 0, 0], ["Zr", "2c", 0.5, 0.5, 0], ["F", "4i", 0, 0, 0.255], ["F", "8n", 0.2492, 0.2553, 0]], "relaxed_in": "r²SCAN+U (U = 2.5 eV on Fe)", "starting_structure": "a calculated one from the Materials Project"}, "ground_state": {"method": "r²SCAN+U", "program": "our DFT code", "energy_above_hull_meV_per_atom": 22, "magnetic_order": "antiferromagnetic"}, "notes_on_the_results": {"notes": ["No conductivity was calculated, since the Boltzmann equation needs every phonon to be real.", "There are imaginary modes at 6 of the 6 wavevectors that were calculated. The lowest calculated mode is 227i cm⁻¹ at q = (1/2, 0, 1/2). It has 99% of its kinetic energy on F, and moves the atoms mostly along b. F moves furthest. So the crystal would distort at 0 K, unless zero-point motion prevents it. Heat can make such a structure stable, which harmonic phonons can't show.", "Its d or f orbitals are ordered, and how its modes split depends on which of their states the search found.", "The remaining notes are on the crystal's structure and ground state.", "The crystal's relaxation began in space group Fm-3m with 8 atoms in the primitive cell, and didn't keep that symmetry."]}, "run_times": {"this_property": ["Our DFT code, r²SCAN+U single point, 69 runs (spin-polarised): from 12 s (16 atoms, 64 k-points) to 2.2 min (32 atoms, 32 k-points) on 16 vCPUs (AMD EPYC), summing to 87 min.", "Our DFT code, PBEsol+U single point, 4 runs (16 atoms, spin-polarised): from 8 s (24 k-points, light settings) to 18 s (32 k-points) on 4 vCPUs (AMD EPYC), summing to 47 s.", "Our DFT code, PBEsol+U search for the lowest filling of the orbitals, 2 runs (16 atoms, 15 k-points, spin-polarised, light settings): 7 to 55 s each on 4 vCPUs (AMD EPYC).", "Our DFT code, PBEsol+U relaxation, 2 runs (16 atoms, spin-polarised): 13 s (32 k-points, 6 steps) and 15 s (160 k-points, 2 steps) on 16 vCPUs (AMD EPYC).", "Our DFT code, PBEsol+U single point with band energies, 2 runs (16 atoms, 160 k-points, spin-polarised): 11 s (bands at 19 k-points) and 23 s (bands at 80 k-points) on 16 vCPUs (AMD EPYC).", "Our DFT code, PBEsol+U DFPT permittivity and Born charges with their ground state (16 atoms, 32 k-points, further k-points of its own for the field's response, spin-polarised): 69 s on 16 vCPUs (AMD EPYC).", "phonopy, phonon spectrum and thermal properties from given force constants (8 atoms): 3 s on 4 vCPUs (Intel Xeon).", "phonopy, phonon density of states from given force constants (8 atoms): 2 s on 4 vCPUs (Intel Xeon).", "Together these used 24 vCPU-hours."]}}